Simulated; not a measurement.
{"formula": "ZnO", "space_group": "F-43m", "property": "phonon-limited carrier mobility", "of": {"carriers": "electrons"}, "method": {"name": "Iterated Boltzmann equation with all phonons and electron–phonon matrix elements in PBEsol at the structure given, dipoles and quadrupoles included, on bands that our own script fitted to HSE06's, without spin–orbit coupling", "program": "ABINIT 10.8.3, and our DFT code for HSE06's bands", "known_error": "It leaves out defects, dopants, polarons and two-phonon scattering, and in our tests ten mobilities of crystals without oxygen came out 0.7 to 3.2 times those measured, and those of KTaO₃'s and anatase's electrons, which lie in bands of d states, five and eight times. Those tests didn't give the force constants the widened gap's screening."}, "notes": ["The remaining notes are on the crystal's structure and ground state.", "A real form can lie above another if it is made at high pressure or temperature. DFT can also misrank two forms, as r²SCAN puts rutile above anatase, and hcp Co above bcc.", "The gap of an oxide of Zn, Cd, In or tetravalent Sn in r²SCAN is often half the real one."], "caution": "Some of these results are doubtful; see the notes after them.", "values": {"drift_mobility_300K_cm2_per_V_s": 390, "weighted_mobility_300K_cm2_per_V_s": 47, "diffusion_coefficient_300K_cm2_per_s": 10, "momentum_relaxation_time_300K_fs": 56, "acoustic_branches_share_of_resistance_to_nearest_5_percent": 25, "conductivity_mass_300K_in_electron_masses": 0.25, "density_of_states_mass_of_all_valleys_300K_in_electron_masses": 0.24, "effective_density_of_states_300K_1e19_per_cm3": 0.3, "modelled_seebeck_coefficient_at_1e18_per_cm3_300K_microvolt_per_K": -270, "modelled_highest_power_factor_300K_microwatt_per_cm_K2": 5.9, "electronic_permittivity": 4.1, "static_permittivity": 9.3, "highest_phonon_energy_meV": 71}, "structure": {"cell": {"a": 4.553}, "sites": [["Zn", "4a", 0, 0, 0], ["O", "4c", 0.25, 0.25, 0.25]], "relaxed_in": "r²SCAN", "starting_structure": "a calculated one from the Materials Project"}, "ground_state": {"method": "r²SCAN", "program": "our DFT code", "energy_above_hull_meV_per_atom": 9, "magnetic_order": "none"}, "notes_on_the_results": {"notes": ["The electrons lie in one valley at Γ.", "The permittivities are PBEsol's, with its gap widened by 1.73 eV, as much as HSE06 widens it between PBEsol's edges. 1/ε∞ − 1/ε₀, together with the polar phonons' energy, sets how strongly those of long wavelength scatter. At shorter wavelengths the scattering keeps more of PBEsol's own screening.", "The long-range part of PBEsol's force constants is given the same widened gap's screening, by our own script. That is approximate, since its reach in wavevector (0.25 Å⁻¹) is our own choice. It stiffens the polar phonons further from Γ than their fields are strengthened, which can leave the mobility a little too high.", "The Seebeck coefficient and the power factor are from a model with these carriers alone, in which the conductivity is a power of the energy, fitted to the Boltzmann equation's solution. The power factor is the highest within the doping that the model covers, at about 4 × 10¹⁸ per cm³. The model leaves out scattering by dopants, screening by their carriers, and phonon drag. In our tests on 19 samples of seven crystals, within the doping that it covers, it gave 0.3 to 1.4 times the measured Seebeck coefficients, and typically 0.8 times. It gave 1.2 to 6 times four measured power factors. With a third as many wavevectors the power factor is 12% higher.", "With PBEsol's own bands (conductivity mass 0.15 mₑ) and electronic permittivity (5.4), the mobility would be about 2.3 times as high. With a third as many wavevectors for the carriers, the mobility is 11% higher, so a finer mesh would probably lower it further.", "PBEsol's direct gap at the edge is only 0.67 eV, so it mixes the valence and conduction states too much, which tends to make the mobility too high.", "The remaining notes are on the crystal's structure and ground state.", "The crystal lies 9 meV per atom above another structure of this formula, a measured one (COD 2300450) in space group P6_3mc."]}, "run_times": {"this_property": ["ABINIT, PBEsol search for band valleys with its ground state (2 atoms): 44 s on 32 vCPUs (AMD EPYC).", "ABINIT, PBEsol DFPT electron–phonon coupling with its ground state and iterative Boltzmann mobilities (2 atoms, 5×5×5 q-mesh, k-meshes up to 128×128×128 near the band edge): 35 min on 32 vCPUs (AMD EPYC).", "ABINIT, PBEsol DFPT electron–phonon coupling with its ground state and iterative Boltzmann mobilities (2 atoms, 5×5×5 q-mesh, k-meshes up to 128×128×128 near the band edge): 26 min on 60 vCPUs (Intel Xeon).", "Of the other, which is a whole calculation too, this record uses only the comparison on PBEsol's own bands."]}}